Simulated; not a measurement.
{"formula": "Ni2VSn", "space_group": "Fm-3m", "property": "relaxed structure and ground state", "method": {"name": "PBE+D3", "program": "dft", "in_general": "The crystal is relaxed with density functional theory in a plane-wave PAW code, using PBE+D3, with spin. That is PBE, a GGA functional, with the D3(BJ) correction for dispersion forces. DFT starts from a learned potential's guess (PET-MAD or PET-OMat) where that lies near the starting structure, and from the starting structure too where the guess goes far. A few collinear magnetic orders are tried wherever a moment survives, and the relaxation keeps the starting symmetry unless such an order lowers it. All this is at 0 K, for perfectly ordered crystals, without zero-point energy, spin–orbit coupling or a Hubbard U."}, "structure": {"cell": {"a": 5.973}, "sites": [["Ni", "8c", 0.25, 0.25, 0.25], ["V", "4a", 0, 0, 0], ["Sn", "4b", 0.5, 0.5, 0.5]], "relaxed_in": "PBE+D3", "starting_structure": "a measured one from the Crystallography Open Database", "before_relaxation": {"space_group": "Fm-3m", "cell": {"a": 6.035}, "sites": [["Ni", "8c", 0.25, 0.25, 0.25], ["V", "4a", 0, 0, 0], ["Sn", "4b", 0.5, 0.5, 0.5]]}}, "values": {"volume_Å3_per_atom": 13.32, "density_g_per_cm3": 8.95, "formation_energy_eV_per_atom": -0.148, "band_gap_eV": 0.0, "magnetic_order": "antiferromagnetic", "net_spin_moment_μB_per_formula_unit": 0.0, "largest_atomic_spin_moment_μB": 0.93}, "measured": ["Measured at an unlisted temperature: a = 6.035 Å (Dopovidi Akademii Nauk Ukrains'koi RSR, page 1606, 1963; COD 1522212). The relaxed volume is 3.0% smaller."], "notes_on_the_results": {"notes": ["Relaxed Ni₂VSn: space group Fm-3m, 4 atoms in the primitive cell, 13.32 Å³ per atom, 8.95 g/cm³", "Neighbours: Ni has 4 Sn at 2.59 Å, 4 V at 2.59 Å and 6 Ni at 2.99 Å. V has 8 Ni at 2.59 Å and 6 Sn at 2.99 Å. Sn has 8 Ni at 2.59 Å and 6 V at 2.99 Å.", "Formation energy: −0.148 eV per atom, from ferromagnetic fcc Ni (space group Fm-3m), bcc V (space group Im-3m) and white Sn (space group I4_1/amd; PBE+D3 puts this form 49 meV per atom lower than grey Sn).", "Magnetism: antiferromagnetic, with no net moment. Spins are opposed in half of the V–V pairs at 4.22 Å and in all at 5.97 Å. The spins form alternating (111) layers, 3.4 Å apart. The moments within atomic spheres, whose radii are about 0.4 of each atom's shortest bond and so grow with it, are Ni ±0.04, V ±0.93 μB.", "This is the lowest state found from five collinear starts. On the structure relaxed from parallel spins, rougher runs with fewer k-points give the states these energies in meV per V, by the share of V–V pairs that are opposed: this order (half at 4.22 Å and all at 5.97 Å), −9.6; 2/3 at 4.22 Å and 1/3 at 5.97 Å, −3.8; parallel (0.6 μB on V), 0; 2/3 at 4.22 Å and none at 5.97 Å (0.7 μB on V), +2.7. With the full k-points, and relaxed only where that promised a gain, this state lies 9.5 meV per V below parallel spins. This order promised next to none, so its structure is the one to which the parallel start relaxed. The list leaves out the state without moments, which lies at +7.4.", "Band gap (PBE+D3): none, so it is a metal. The density of states at the Fermi level, averaged over about 0.1 eV, is 1.17 per eV per atom."]}, "run_times": {"this_calculation": ["PBE+D3 single point, 7 runs: from 3 s (4 atoms, 9×9×9 k-mesh, light settings) to 19 s (16 atoms, 216 k-points, spin-polarised, light settings) on 4 vCPUs (AMD EPYC), summing to 49 s.", "PBE+D3 single point (8 atoms, 2,048 k-points, spin-polarised): 14 s on 16 vCPUs (Intel Xeon).", "PBE+D3 relaxation, 3 runs (4 atoms, spin-polarised): from 8 s (9×9×9 k-mesh, 5 steps) to 10 s (16×16×16 k-mesh, 4 steps) on 4 vCPUs (AMD EPYC), summing to 26 s.", "PBE+D3 single point with band energies (8 atoms, 2,048 k-points, bands at 213 k-points, spin-polarised): 27 s on 16 vCPUs (Intel Xeon).", "s-dftd3, D3 dispersion energies at several volumes (4 atoms): 1 s on 4 vCPUs (AMD EPYC).", "Together these used 16 vCPU-minutes."]}}